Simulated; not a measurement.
{"formula": "Cs3Ce2YSe6", "space_group": "C2/m", "property": "effective masses", "method": {"name": "r²SCAN+rVV10 without spin–orbit coupling or phonons, as the bare bands' conductivity masses, averaged over each edge's carriers at 300 K", "program": "The DFT code and BoltzTraP2 26.3.1", "known_error": "We have no test on magnets or on bands as narrow as its holes', whose masses depend strongly on the functional, and whose real carriers often hop as small polarons."}, "notes": ["A carrier's mass is the harmonic mean over directions.", "The distance to the next band is the least at one k-point, among the states within 0.1 eV of the edge.", "The moments are held in their order, which a real crystal may have lost at 300 K. Another order, even of nearly the same energy, can halve or double a heavy mass.", "Values are capped at 50 mₑ. A heavier mass is only rough, and the interpolation's noise can make it far too light.", "Coordinates of k are in the reciprocal axes of the conventional cell.", "The remaining notes are on the crystal's structure and ground state.", "r²SCAN leaves the 4f electron of trivalent Ce at the Fermi level, which can make an insulator a metal. A partly filled 4f shell has several states in r²SCAN, and a calculation can end in one that is up to 0.1 eV per atom above the lowest.", "r²SCAN+rVV10 can choose the wrong magnetic order, or give one to a crystal that really has none."], "caution": "Some of these results are doubtful; see the notes after them.", "values": {"electron_mass_mₑ": 0.81, "electron_masses_by_direction_mₑ": {"along b": 0.8, "normal to the bc plane": 0.8, "along c": 0.82}, "electron_density_of_states_mass_mₑ": 1.6, "effective_density_of_conduction_states_at_300_K_per_cm3": 5e+19, "conduction_bottom_at": "zone-boundary point k = (0, 1, 0)", "distance_to_the_next_conduction_band_of_its_spin_eV": 0.08, "hole_mass_mₑ": "over 50", "hole_masses_by_direction_mₑ": {"at 4° from the normal to the bc plane": "over 50", "along b": "over 50", "at 4° from c": "over 50"}, "hole_density_of_states_mass_mₑ": 31, "effective_density_of_valence_states_at_300_K_per_cm3": 4.3e+21, "valence_top_at": "Γ", "distance_to_the_next_valence_band_of_its_spin_eV": 1.51}, "structure": {"cell": {"a": 7.526, "b": 13.034, "c": 8.682, "beta": 106.8}, "sites": [["Cs", "2a", 0, 0, 0], ["Cs", "4g", 0, 0.3313, 0], ["Ce", "4h", 0, 0.1665, 0.5], ["Y", "2d", 0, 0.5, 0.5], ["Se", "4i", 0.2395, 0, 0.6905], ["Se", "8j", 0.2252, 0.338, 0.6894]], "relaxed_in": "r²SCAN+rVV10", "starting_structure": "a calculated one from the Alexandria database"}, "ground_state": {"method": "r²SCAN+rVV10", "program": "dft", "energy_above_hull_meV_per_atom": 3, "magnetic_order": "antiferromagnetic", "kind_of_order_is_decided_in_this_method": false}, "notes_on_the_results": {"notes": ["The valence band comes within 0.02 eV of its top at the zone-boundary point k = (0, 1, 0) too.", "Holes, whose edge lies at Γ: 2400 mₑ at 4° from the normal to the bc plane, 2800 along b and 3700 at 4° from c, with a harmonic mean of 2900. Their band comes within 0.02 eV of that edge at the zone-boundary point k = (0, 1, 0), where the gap counts as direct. Their density-of-states mass, with all bands and valleys, is 30.9 mₑ. At the edge's own wavevector, the next band of its spin lies 1.51 eV lower. Among the states within 0.1 eV of the edge, that vertical distance is no smaller.", "HSE06 puts a band edge in another valley, so the masses may differ from these.", "The gap of these bands, 0.90 eV, is well under HSE06's, 2.83, so their edges may be other states than the real ones, or have other shapes.", "The conduction band may be cerium's 4f, which r²SCAN misplaces.", "The remaining notes are on the crystal's structure and ground state.", "The magnetic order is undecided, since the lowest states are too close to rank with confidence.", "The gap depends on the order: in r²SCAN+rVV10 and on the same k-points, another state, with a net moment of 2.0 μB per formula unit, has a gap that is 0.09 eV narrower.", "Beside the open 4f shell of trivalent Ce, the gap in r²SCAN+rVV10 usually opens at the 4f levels, and one of this size was typically a third of HSE06's in our tests."]}, "run_times": {"this_property": ["r²SCAN+rVV10 single point with band energies, 5 runs (12 atoms, 100 k-points, spin-polarised): from 56 s (bands at 55 k-points) to 5.7 min (bands at 320 k-points) on 16 vCPUs, summing to 16 min.", "BoltzTraP2, band interpolation and Boltzmann transport (12 atoms, 14 bands, 499 irreducible k-points): 8 s on 4 vCPUs (AMD EPYC).", "Together these used 4.2 vCPU-hours."]}}